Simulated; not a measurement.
{"formula": "RbNaTeF6", "space_group": "P312", "property": "electric field gradients and quadrupole couplings", "method": {"name": "r²SCAN", "program": "dft", "known_error": "In our tests on 74 crystals, 83 quadrupole couplings of various elements lay typically 10% from the measured ones, and within 25% four times in five, though small ones can be far off."}, "notes": ["The gradients are for atoms at rest. Vzz is the tensor's principal value of largest size. A coupling is the size of eQVzz/h, for the isotope's tabulated quadrupole moment Q (Stone, IAEA, INDC(NDS)-0833, 2021).", "Spin–orbit coupling is left out, which can move the gradients at and beside Te. In our tests it moved some heavy elements' by next to nothing, and Bi's in Bi₂Se₃ by over half.", "The remaining notes are on the crystal's structure and ground state.", "The gap of a halide in r²SCAN is typically 25 to 35% too narrow, by our tests.", "With spin–orbit coupling a gap in r²SCAN is usually too narrow, so it needn't be nearer the real one than the gap without."], "values": {"sites": {"Rb": {"Vzz_1e21_V_per_m2": -1.46, "asymmetry": 0.0, "isotope": "87Rb", "quadrupole_coupling_size_MHz": 4.7, "highest_NQR_line_MHz": 2.35}, "Na": {"Vzz_1e21_V_per_m2": 0.48, "asymmetry": 0.0, "Vzz_axis": "along c", "isotope": "23Na", "quadrupole_coupling_size_MHz": 1.21, "highest_NQR_line_MHz": 0.606}, "Te": {"Vzz_1e21_V_per_m2": 1.71, "asymmetry": 0.0}, "F": {"Vzz_1e21_V_per_m2": 8.65, "asymmetry": 0.04}}}, "structure": {"cell": {"a": 5.921, "c": 5.852}, "sites": [["Rb", "1a", 0, 0, 0], ["Na", "1d", "1/3", "2/3", 0.5], ["Te", "1f", "2/3", "1/3", 0.5], ["F", "6l", 0.3882, 0.0277, 0.6973]], "relaxed_in": "r²SCAN", "starting_structure": "a calculated one from the Alexandria database"}, "ground_state": {"method": "r²SCAN", "program": "dft", "energy_above_hull_meV_per_atom": 99, "magnetic_order": "none"}, "run_times": {"this_property": ["r²SCAN single point with electric field gradients (9 atoms, 7×7×7 k-mesh): 16 s on 4 vCPUs (Intel Xeon)."]}}